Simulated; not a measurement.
{"formula": "C38H32Cl4Si2", "space_group": "P-1", "property": "spin–orbit splittings at the band edges", "method": {"name": "r²SCAN with spin–orbit coupling", "program": "dft", "known_error": "In our tests on 11 semiconductors with no atom heavier than tellurium, r²SCAN's split-off energies were typically 5% under the measured ones (in Carrier and Wei, arXiv:cond-mat/0403409), while its gaps are usually too narrow, and its spin splittings have had only one test against measurement (Sakano et al., arXiv:1205.3005)."}, "notes": ["The bands, and so the gap, were made self-consistent with spin–orbit coupling, with no atom moved.", "The crystal has an inversion, which with time reversal keeps every level twofold, so no band's spins are split.", "Coordinates of k are in the reciprocal axes of the conventional cell.", "The remaining notes are on the crystal's structure and ground state.", "In a crystal of molecules, the gap in r²SCAN+rVV10 was typically 35 to 45% narrower than by G₀W₀ in our tests."], "values": {"r²SCAN_gap_without_the_coupling_eV": 3.39, "r²SCAN_gap_with_the_coupling_eV": 3.39, "valence_top_at": "near k = (−0.42, 0.54, 0.19)", "conduction_bottom_at": "zone-boundary point k = (0, 0.5, −0.5)", "valence_spin_splitting_meV": 0, "valence_spin_splitting_coefficient_α_eV_Å": 0, "conduction_spin_splitting_meV": 0, "conduction_spin_splitting_coefficient_α_eV_Å": 0}, "structure": {"cell": {"a": 7.49, "b": 9.922, "c": 12.606, "alpha": 111.08, "beta": 99.19, "gamma": 102.47}, "sites": [["Si", "2i", 0.118, 0.2587, 0.03], ["C", "2i", 0.0166, 0.0869, 0.7646], ["C", "2i", 0.0234, 0.9667, 0.3624], ["C", "2i", 0.0557, 0.1407, 0.8714], ["C", "2i", 0.0893, 0.2318, 0.3658], ["C", "2i", 0.097, 0.1384, 0.4249], ["C", "2i", 0.105, 0.7549, 0.9203], ["C", "2i", 0.1511, 0.388, 0.4287], ["C", "2i", 0.1667, 0.1986, 0.5473], ["C", "2i", 0.169, 0.902, 0.41], ["C", "2i", 0.1775, 0.0925, 0.6066], ["C", "2i", 0.2172, 0.4508, 0.5505], ["C", "2i", 0.2224, 0.3553, 0.6082], ["C", "2i", 0.2227, 0.7835, 0.3379], ["C", "2i", 0.2294, 0.4542, 0.0438], ["C", "2i", 0.2391, 0.9635, 0.5325], ["C", "2i", 0.2909, 0.198, 0.1123], ["C", "2i", 0.3465, 0.7234, 0.3877], ["C", "2i", 0.3597, 0.8988, 0.5801], ["C", "2i", 0.4146, 0.7799, 0.509], ["H", "2i", 0.034, 0.1817, 0.2711], ["H", "2i", 0.0812, 0.6693, 0.8314], ["H", "2i", 0.1447, 0.462, 0.3835], ["H", "2i", 0.1617, 0.8659, 0.9199], ["H", "2i", 0.1395, 0.4845, -0.0155], ["H", "2i", 0.1673, 0.7391, 0.2434], ["H", "2i", 0.2139, 0.7375, 0.9786], ["H", "2i", 0.2271, 0.0878, 0.1119], ["H", "2i", 0.2612, 0.5722, 0.6009], ["H", "2i", 0.2583, 0.5388, 0.1336], ["H", "2i", 0.2807, 0.1532, 0.6918], ["H", "2i", 0.3447, 0.2792, 0.2044], ["H", "2i", 0.3642, 0.46, 0.0202], ["H", "2i", 0.3907, 0.6318, 0.332], ["H", "2i", 0.4129, 0.1919, 0.0753], ["H", "2i", 0.4897, 0.2666, 0.4511], ["Cl", "2i", 0.2977, 0.4364, 0.7612], ["Cl", "2i", 0.4415, 0.9628, 0.7318]], "relaxed_in": "r²SCAN+rVV10", "starting_structure": "a measured one from the Crystallography Open Database"}, "ground_state": {"method": "r²SCAN+rVV10", "program": "dft", "energy_above_hull_meV_per_atom": 235, "magnetic_order": "none"}, "notes_on_the_results": {"notes": ["Without the coupling, neither edge is a threefold level that lies clear of the other bands, so no split-off energy is given."]}, "run_times": {"this_property": ["r²SCAN single point, 2 runs (76 atoms): 23 s (60 k-points) and 24 s (12 k-points) on 16 vCPUs.", "r²SCAN single point with band energies, 3 runs (76 atoms, 12 k-points): from 15 s (bands at 15 k-points) to 41 s (bands at 84 k-points) on 16 vCPUs (AMD EPYC), summing to 84 s.", "r²SCAN+SOC single point with band energies (76 atoms, 12 k-points, with a search for the band edges over many further k-points): 25 s on 16 vCPUs (AMD EPYC).", "Together these used 42 vCPU-minutes."]}}